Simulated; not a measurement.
{"formula": "SrRu4P12", "space_group": "Im-3", "property": "optical response and colour of a metal", "method": {"name": "r²SCAN", "program": "dft", "known_error": "In our tests on 21 metals, its reflectance near 633 nm missed the measured one by 4 percentage points in the median, but by 19 to 28 in copper, TiN and AuAl₂, and in an earlier test by 38 in VN."}, "notes": ["The spectrum is that of independent particles, without local fields or spin–orbit coupling. The free electrons' damping isn't calculated, but taken as 0.1 eV. The transitions between bands are smeared by 0.1 eV, and their lifetimes, which would smooth peaks and dips, are left out.", "A reflectance is a flat surface's at normal incidence, and the colour is that of its mirror reflection in daylight. They and ε are means over polarisations. The film is free-standing and has that mean ε, and the sunlight is AM1.5G. The sphere is far smaller than the wavelength, and a value for a range is a mean over photon energy. The dip is the lowest clear local minimum from 390 to 750 nm, and its place is only rough.", "The lowest plasmon is taken as the first energy at which ε₁ rises through zero with an ε₂ under 2, or under 5 if that zero is sharp. The strongest peak of energy loss can lie far higher. Over 8 eV ε₁ often grazes zero, so the plasmon can be many eV wide, and another zero could have counted. Its energy hasn't been tested against measurement."], "values": {"unscreened_plasma_energy_of_free_electrons_eV": 1.8, "lowest_plasmon_eV": 19.47, "interband_onset_eV": null, "reflectance_percent": {"450 nm": 43, "550 nm": 38, "633 nm": 34, "650 nm": 33}, "permittivity_at_633_nm": {"ε1": 14, "ε2": 4.1}, "dip_in_reflectance": {"wavelength_nm": 720, "reflectance_percent": 31}, "interband_ε2": {"0.5 eV": 24, "0.75 eV": 22, "1 eV": 15, "1.25 eV": 8.0, "1.5 eV": 7.2, "2 eV": 4.2, "3 eV": 13, "5 eV": 16}, "colour_CIELAB": {"L*": 68, "a*": -1, "b*": -7, "C*": 7}, "sunlight_absorbed_by_an_opaque_piece_percent": 61, "daylight_through_a_10_nm_film_percent": 44, "absorption_of_a_small_sphere_in_water_um2_per_um3": {"400 to 700 nm": 4.0, "700 to 1350 nm": 5.3}, "mean_interband_ε2_from_800_to_2500_nm": 15}, "structure": {"cell": {"a": 8.087}, "sites": [["Sr", "2a", 0, 0, 0], ["Ru", "8c", 0.25, 0.25, 0.25], ["P", "24g", 0, 0.1435, 0.3598]], "relaxed_in": "r²SCAN", "starting_structure": "a guess, made by putting other elements into another crystal's structure, and relaxing or resizing it with learned potentials"}, "ground_state": {"method": "r²SCAN", "program": "dft", "energy_above_hull_meV_per_atom": 15, "magnetic_order": "none"}, "notes_on_the_results": {"notes": ["The mean ε₁ first rises through zero at 0.26 eV, but with an ε₂ of 35 that is too damped to count as a plasmon. The lowest zero that is sharp, or has little loss, is the plasmon at 19.47 eV.", "Up to 8 eV, the mean ε₂ of the transitions between bands has local peaks of 27 at 0.4 eV and 24 at 4.5 eV. It is already over 1 at 0.3 eV, the lowest energy that is looked at, so no onset is given. A clear window, in which it stays under 1 just above the plasmon, is looked for only where the plasmon lies under 5 eV.", "Between 0.5 and 5 eV, a small sphere of it in water absorbs with its most prominent peak at 1.09 eV, where its cross-section for each volume is 6.8 μm² per μm³ and ε is 4.7 + 11i. By 5 eV that cross-section has risen further, to 33. The sphere's plasmon needs ε₁ near −3.5 and a small ε₂."]}, "run_times": {"this_property": ["r²SCAN single point with independent-particle optics (17 atoms, 6×6×6 k-mesh, 105 empty bands, k·p interpolation between the k-points): 14 min on 4 vCPUs (AMD EPYC)."]}}